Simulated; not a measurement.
{"formula": "NbS3", "space_group": "P2_1/m", "property": "pair of antisites", "of": {"defect": "Nb and S on each other's sites", "ends_as": "another defect, in which an exchanged atom lies far from the site that it was given", "charge": 0}, "method": {"name": "r²SCAN+rVV10 supercell, relaxed in a fixed cell", "program": "dft", "known_error": "It wasn't checked against measurement; in seven tests a larger cell changed it by up to 0.34 eV, and may change it by more where the two atoms aren't neighbours or leave their sites."}, "notes": ["Two nearby atoms of unlike elements, from among Nb and S, were exchanged in a supercell of 72 atoms that repeats every 9.6 Å, and all atoms were relaxed in the fixed cell.", "An element's sites are numbered in the order in which the structure lists them."], "values": {"energy_to_exchange_two_nearby_atoms_eV": 3.79}, "structure": {"cell": {"a": 9.588, "b": 3.356, "c": 14.762, "beta": 107.65}, "sites": [["Nb", "2e", 0.024, 0.25, 0.3814], ["Nb", "2e", 0.3384, 0.25, 0.0404], ["Nb", "2e", 0.3949, 0.25, 0.7036], ["S", "2e", 0.1275, 0.25, 0.5645], ["S", "2e", 0.4038, 0.25, 0.2235], ["S", "2e", 0.461, 0.25, 0.9053], ["S", "2e", 0.5835, 0.25, 0.4143], ["S", "2e", 0.7713, 0.25, 0.2527], ["S", "2e", 0.7721, 0.25, 0.6016], ["S", "2e", 0.8272, 0.25, 0.0691], ["S", "2e", 0.8404, 0.25, 0.9321], ["S", "2e", 0.9322, 0.25, 0.7342]], "relaxed_in": "r²SCAN+rVV10", "starting_structure": "a calculated one from the Materials Project"}, "ground_state": {"method": "r²SCAN+rVV10", "program": "dft", "energy_above_hull_meV_per_atom": 0, "magnetic_order": "none"}, "notes_on_the_results": {"notes": ["The cheapest pair that stays exchanged is Nb2–S7 (2.53 Å), whose exchange takes 3.79 eV.", "The exchanged Nb ends 1.7 Å from the site that it was given, so the energy is that of what the swap turns into, and not of a plain pair of antisites. The distances that shorten by 0.4 Å or more, to under 3.6 Å, are 2 Nb–S from 3.35 to 2.42 Å, 1 Nb–S from 3.54 to 2.55 Å, 1 S–S from 2.82 to 2.13 Å, 1 Nb–S from 4.45 to 2.77 Å and 1 S–S from 3.94 to 3.22 Å. Besides, 1 Nb and 1 S move by 1.3 to 1.7 Å.", "The exchanged atoms' moments: Nb +0.3 μB, against +0.0 on its own site. Each is counted in a sphere whose size follows the atom's shortest bond, so part of a change can come from that. It has a moment of 0.78 μB.", "A learned potential (PET-OMat) gave DFT its first guesses, and found no other low minimum by pushing the atoms around this pair, leaving aside any in which it goes back. Also relaxed: Nb3–S6 (4.62 Å), 0.84 eV higher; Nb3–S1 (2.76 Å), 1.22 eV higher; Nb1–S6 (4.60 Å) from its first guess, 1.44 eV higher; Nb1–S6 (4.60 Å) from a pushed guess, 1.86 eV higher; Nb1–S2 (5.92 Å), 2.60 eV higher; Nb1–S9 (2.52 Å), 2.74 eV higher; Nb2–S5 (4.46 Å), 4.68 eV higher. Nb1–S6 (2.53 Å), Nb3–S6 (4.32 Å), Nb3–S3 (2.85 Å), Nb1–S2 (4.88 Å) and another Nb1–S2 (4.88 Å) don't count, since on relaxing one of the two atoms goes back to its own site. Further pairs were relaxed only with that potential, which puts Nb2–S8 (2.52 Å), Nb3–S5 (2.53 Å), Nb3–S8 (4.57 Å) and 26 more higher, though it can misrank them. The relaxation kept any symmetry that the pair has, which may be all that stops its atoms from going back."]}, "run_times": {"this_property": ["The learned potential PET-OMat, relaxations of a supercell with an antisite pair, 2 runs (72 atoms): 86 s (6 defect positions) and 2.0 min (35 defect positions) on 16 vCPUs (AMD EPYC).", "r²SCAN+rVV10 relaxation in a fixed cell, 19 runs (72 atoms, 12 k-points): from 3.9 min (6 steps) to 53 min (39 steps) on 16 vCPUs, summing to 6.1 h.", "r²SCAN+rVV10 single point, 23 runs: from 8 s (24 atoms, 36 k-points) to 16 min (72 atoms, 12 k-points, spin-polarised) on 16 vCPUs, summing to 2.0 h.", "r²SCAN+rVV10 single point (72 atoms, 96 k-points, spin-polarised): 21 min on 32 vCPUs (AMD EPYC).", "Together these used 143 vCPU-hours.", "Its runs, timed or not, include those on the perfect crystal."]}}